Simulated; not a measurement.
{"formula": "CaFe4Sn6", "space_group": "Fmm2", "property": "plasma frequency and Fermi velocity", "method": {"name": "r²SCAN", "program": "The DFT code and BoltzTraP2 26.3.1", "known_error": "In our tests on 28 metals, its plasma frequencies missed the measured ones by 13% in the median and were mostly too high, most of all in the magnets Fe and FeSn, at 1.7 and 2.6 times the measured."}, "notes": ["BoltzTraP2 interpolated the bands from 990 irreducible k-points. The sums over the Fermi surface are at 300 K, without spin–orbit coupling. The plasma frequency is Drude's, unscreened. All electrons are taken to have one mean free path λ, which isn't calculated. Correlations that make electrons heavier are left out.", "These are the figures of the magnetic order that is given, and can change much with that order.", "The remaining notes are on the crystal's structure and ground state.", "r²SCAN puts the magnetic metals Cr, Fe and Co too low in energy beside many of their compounds, so one that has been made can seem unstable, most of all where that element is among its competing phases. r²SCAN puts grey tin, the reference for Sn, about 0.1 eV per atom too far below white tin, the metal (against the real difference in Mehl et al., arXiv:2010.07168). So a metal's formation energy can be about 0.1 eV too high for each Sn atom, as our fit to measured intermetallics also finds, with a wide scatter. That changes its energy above the hull only where elemental Sn is a competing phase.", "r²SCAN can give a metal moments that are too large, or that the real one lacks, and can choose the wrong order."], "caution": "The crystal's structure or ground state is in some doubt; see the notes after the results.", "values": {"plasma_frequency_eV": 1.62, "rms_fermi_velocity_1e5_m_per_s": 2.02, "resistivity_times_mean_free_path_1e-16_ohm_m2": 41.3, "lowest_plasma_frequency_eV": 1.08, "highest_plasma_frequency_eV": 2.06, "resistivity_times_mean_free_path_along_best_axis_1e-16_ohm_m2": 26.5, "resistivity_times_mean_free_path_along_worst_axis_1e-16_ohm_m2": 80.0}, "structure": {"cell": {"a": 9.508, "b": 9.858, "c": 9.585}, "sites": [["Ca", "4a", 0, 0, 0], ["Fe", "8c", 0, 0.1545, 0.4429], ["Fe", "8d", 0.1482, 0, 0.5821], ["Sn", "8b", 0.25, 0.25, 0.0093], ["Sn", "8c", 0, 0.1954, 0.7233], ["Sn", "8d", 0.1821, 0, 0.2967]], "relaxed_in": "r²SCAN", "starting_structure": "a calculated one from the Alexandria database"}, "ground_state": {"method": "r²SCAN", "program": "dft", "energy_above_hull_meV_per_atom": 156, "magnetic_order": "antiferromagnetic", "kind_of_order_is_decided_in_this_method": false}, "notes_on_the_results": {"notes": ["The plasma frequency is 2.06 eV along b, 1.57 along a and 1.08 along c, with a root mean square of 1.62. On their own k-mesh, these sums have 0.50 states per eV and atom at the Fermi level.", "The resistivity times λ is 26.5 × 10⁻¹⁶ Ω m² along b, 44.8 along a and 80.0 along c, with a harmonic mean of 41.3.", "The remaining notes are on the crystal's structure and ground state.", "The crystal's relaxation began in space group Cm with 11 atoms in the primitive cell, and ended within 0.03 Å of the higher symmetry of space group Fmm2.", "The magnetic order is undecided, since the lowest states are too close to rank with confidence.", "Against the structure on which the magnetic orders were first compared, the lowest one's relaxation strains the crystal by up to 2.8% and shifts atoms by up to 0.08 Å."]}, "run_times": {"this_property": ["r²SCAN single point with band energies, 9 runs (22 atoms, 192 k-points, spin-polarised): from 2.7 min (bands at 62 k-points) to 11 min (bands at 320 k-points) on 16 vCPUs, summing to 65 min.", "BoltzTraP2, band interpolation and Boltzmann transport, 4 runs (22 atoms, 18 bands): from 4 s (62 irreducible k-points) to 7 s (990 irreducible k-points) on 4 vCPUs (AMD EPYC), summing to 19 s.", "Together these used 17 vCPU-hours."]}}